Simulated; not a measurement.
{"formula": "CsAuH4", "space_group": "C2/c", "property": "refractive index and optical absorption", "method": {"name": "r²SCAN by independent particles, moved to HSE06's gap, without excitons, local fields, phonons or spin–orbit coupling", "program": "dft", "known_error": "In our tests on 54 crystals with direct gaps over 1.2 eV, it missed the refractive index measured below the gap by 3% on average, while Abbe numbers were about a quarter too high, and absorption near the edge was often only half the measured."}, "notes": ["If p, d or f levels of Au form a band edge, spin–orbit coupling mixes them, which can brighten a weak or forbidden transition, though not one that parity forbids.", "Coordinates of k are in the reciprocal axes of the conventional cell.", "The remaining notes are on the crystal's structure and ground state.", "The gap in r²SCAN is typically 20 to 30% too narrow, by our tests."], "caution": "Some of these results are doubtful; see the notes after them.", "structure": {"cell": {"a": 10.352, "b": 5.63, "c": 8.846, "beta": 108.93}, "sites": [["Cs", "4e", 0, 0.213, 0.25], ["Au", "4c", 0.25, 0.25, 0], ["H", "8f", 0.0861, 0.2979, 0.9338], ["H", "8f", 0.2231, 0.0107, 0.0893]], "relaxed_in": "r²SCAN", "starting_structure": "a calculated one, made by putting other elements into a structure from the Materials Project or the Crystallography Open Database and relaxing it with the learned potential PET-OMat"}, "values": {"refractive_index_at_long_wavelengths": 1.72, "electronic_permittivity": 2.97, "refractive_index_at_589_nm": 1.77, "refractive_index_at_589_nm_by_polarisation": {"at 7° from c": 1.7, "along b": 1.77, "nearly perpendicular to the bc plane": 1.82}, "birefringence_at_long_wavelengths": 0.107, "birefringence_at_589_nm": 0.118, "abbe_number": 25, "onset_of_direct_absorption_at_1_per_μm_eV": 5.05, "onset_above_band_gap_eV": 0.28, "onset_of_direct_absorption_at_10_per_μm_eV": 5.18, "direct_absorption_at_589_nm_per_μm": 0, "efficiency_of_an_ideal_solar_cell_0.5_μm_thick_by_direct_absorption_percent": 0.0}, "ground_state": {"method": "r²SCAN", "program": "dft", "energy_above_hull_meV_per_atom": 36, "magnetic_order": "none"}, "notes_on_the_results": {"notes": ["Every transition is moved up by 0.63 eV, which makes the least direct gap 5.05 eV, as in HSE06. The band gap in HSE06 is 4.77 eV, and without phonons nothing is absorbed between the two.", "The transition across r²SCAN's least direct gap, at a point near k = (0.23, 0.28, −0.1), is weak: its Kane energy 2|p|²/m is 0.14 eV, as a mean over polarisations. The first transition at that point whose mean Kane energy is 1 eV or more lies 0.36 eV higher.", "The polarisations' onsets lie close together: their spread, from where one reaches 1 per μm to where all do, is 0.05 eV.", "Up to 12 eV, the mean ε₂, smoothed by 0.1 eV, has peaks of 4.0 at 5.5 eV, 2.6 at 9.5 eV and 1.9 at 11.6 eV.", "Spin–orbit coupling, which is left out, narrows the least direct gap by 0.11 eV, and may move the onsets by as much.", "The onsets share the error of HSE06's gap. In our tests on crystals other than halides to which it gave 4 to 6 eV, HSE06 missed 14 measured band gaps by 0.4 eV on average, nearly always too narrow, and 28 edges of absorption by as much, either way."]}, "run_times": {"this_property": ["HSE06 single point with band energies (12 atoms, 30 k-points, bands at 6 k-points): 10 s on 16 vCPUs (AMD EPYC).", "r²SCAN single point with independent-particle optics (12 atoms, 75 k-points, 80 bands, k·p interpolation between the k-points): 41 s on 4 vCPUs (AMD EPYC).", "r²SCAN single point with independent-particle optics (12 atoms, 75 k-points, 1 k-point for the optics, 25 empty bands): 10 s on 4 vCPUs (AMD EPYC).", "Together these used 6.1 vCPU-minutes."]}}